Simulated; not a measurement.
{"formula": "InSn4", "space_group": "Cmmm", "property": "optical response and colour of a metal", "method": {"name": "r²SCAN", "program": "dft", "known_error": "In our tests on 21 metals, its reflectance near 633 nm missed the measured one by 4 percentage points in the median, but by 19 to 28 in copper, TiN and AuAl₂, and in an earlier test by 38 in VN."}, "notes": ["The spectrum is that of independent particles, without local fields or spin–orbit coupling. The free electrons' damping isn't calculated, but taken as 0.1 eV. The transitions between bands are smeared by 0.1 eV, and their lifetimes, which would smooth peaks and dips, are left out.", "A reflectance is a flat surface's at normal incidence, and the colour is that of its mirror reflection in daylight. They and ε are means over polarisations. The film is free-standing and has that mean ε, and the sunlight is AM1.5G. The sphere is far smaller than the wavelength, and a value for a range is a mean over photon energy.", "The lowest plasmon is taken as the first energy at which ε₁ rises through zero with an ε₂ under 2, or under 5 if that zero is sharp. The strongest peak of energy loss can lie far higher. Over 8 eV ε₁ often grazes zero, so the plasmon can be many eV wide, and another zero could have counted. Its energy hasn't been tested against measurement.", "The remaining notes are on the crystal's structure and ground state.", "r²SCAN puts grey tin, the reference for Sn, about 0.1 eV per atom too far below white tin, the metal (against the real difference in Mehl et al., arXiv:2010.07168). So a metal's formation energy can be about 0.1 eV too high for each Sn atom, as our fit to measured intermetallics also finds, with a wide scatter. That changes its energy above the hull only where elemental Sn is a competing phase."], "structure": {"cell": {"a": 3.225, "b": 28.01, "c": 3.032}, "sites": [["In", "2a", 0, 0, 0], ["Sn", "4i", 0, 0.2, 0], ["Sn", "4i", 0, 0.3997, 0]], "relaxed_in": "r²SCAN", "starting_structure": "a calculated one from the Alexandria database"}, "values": {"unscreened_plasma_energy_of_free_electrons_eV": 8.72, "least_unscreened_plasma_energy_over_polarisations_eV": 8.02, "polarisation_of_plasmon_and_onset": "along a", "lowest_plasmon_eV": 12.97, "interband_onset_eV": null, "reflectance_percent": {"450 nm": 88, "550 nm": 87, "633 nm": 83, "650 nm": 83}, "permittivity_at_633_nm": {"ε1": -38, "ε2": 31}, "interband_ε2": {"0.5 eV": 99, "0.75 eV": 67, "1 eV": 46, "1.25 eV": 48, "1.5 eV": 42, "2 eV": 28, "3 eV": 5.6, "5 eV": 3.3}, "plasmonic_quality_−ε1/ε2_at_633_nm": 1.2, "colour_CIELAB": {"L*": 95, "a*": -1, "b*": -1, "C*": 2}, "sunlight_absorbed_by_an_opaque_piece_percent": 14, "daylight_through_a_10_nm_film_percent": 11, "width_of_hyperbolic_range_eV": 0.0, "absorption_of_a_small_sphere_in_water_um2_per_um3": {"400 to 700 nm": 4.3, "700 to 1350 nm": 1.6}, "mean_interband_ε2_from_800_to_2500_nm": 56}, "ground_state": {"method": "r²SCAN", "program": "dft", "energy_above_hull_meV_per_atom": 108, "magnetic_order": "none"}, "notes_on_the_results": {"notes": ["The free electrons' plasma energy is 8.72 eV (9.2 along a, 8.0 along b and 8.9 along c). The plasmon is given for light polarised along a, where the crystal conducts best. With the transitions between bands, the lowest plasmon lies at 12.97 eV, where that polarisation's ε₁ rises through zero and ε₂, with the free electrons' part, is 0.14.", "Up to 8 eV, the mean ε₂ of the transitions between bands has a local peak of 3.5 at 5.2 eV. For light polarised along a, the ε₂ of the transitions between bands is already over 1 at 0.3 eV, the lowest energy that is looked at, so no onset is given. A clear window, in which it stays under 1 just above the plasmon, is looked for only where the plasmon lies under 5 eV.", "At 633 nm, depending on the polarisation, it reflects 79% along a, 82% along b and 89% along c, a contrast of 9 points by the unrounded values.", "Between 0.5 and 5 eV, a small sphere of it in water absorbs with its most prominent peak at 4.52 eV, where its cross-section for each volume is 149 μm² per μm³ and ε is −3.6 + 1.6i for the polarisation that absorbs most. The sphere's plasmon needs ε₁ near −3.5 and a small ε₂."]}, "run_times": {"this_property": ["r²SCAN single point with independent-particle optics (5 atoms, 440 k-points, 220-point k-mesh for the optics, 76 bands, k·p interpolation between the k-points): 2.2 min on 4 vCPUs (Intel Xeon)."]}}